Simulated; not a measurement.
{"formula": "Sc6GeP2Te3", "space_group": "C2/m", "property": "relaxed structure and formation energy", "method": {"name": "r²SCAN", "program": "dft", "known_error": "On compounds other than oxides and halides in our tests, it missed measured formation enthalpies by 0.06 eV per atom and volumes by 1.6% on average. Its competing phases and elements may have used any of our builds. Put on one zero, their energies agreed within 0.13 meV per atom in nine of ten, but about one magnetic run in fifty ended in another state."}, "notes": ["A learned potential took the relaxation's first steps, and DFT finished it. No distortion of lower symmetry was looked for, except any that an order of spins or orbitals brings, so the crystal may be unstable against one.", "The values with spin–orbit coupling rest on a further run, with no atom moved. All the others leave it out.", "The hull is built from a list of measured and predicted phases of these elements, in the same method. Most of those were relaxed by a learned potential and then loosely by DFT, which in a few left the potential's cell as it was.", "In our tests the cohesive energies of 22 transition metals missed by 0.4 eV per atom on average, and a compound carries its elements' errors in proportion.", "The states at the Fermi level are averaged over about 0.1 eV.", "A label such as Sc1 counts that element's sites, in the structure's order.", "The formation energy is relative to hcp Sc (ferromagnetic in r²SCAN, unlike the real metal; the moments lower that metal by about 40 meV per Sc atom), diamond Ge, black P (measured enthalpies usually start from red P or else from white P, which lies higher) and trigonal Te.", "Our list of phases has no other structure of this formula, so none was compared."], "structure": {"cell": {"a": 17.505, "b": 3.94, "c": 8.07, "beta": 105.16}, "sites": [["Sc", "4i", 0.1597, 0, 0.11], ["Sc", "4i", 0.1767, 0, 0.5609], ["Sc", "4i", 0.4906, 0, 0.7674], ["Ge", "2a", 0, 0, 0], ["P", "4i", 0.3327, 0, 0.6644], ["Te", "2c", 0, 0, 0.5], ["Te", "4i", 0.3334, 0, 0.1668]], "relaxed_in": "r²SCAN", "before_relaxation": {"source": "a calculated one from the Alexandria database", "space_group": "C2/m", "cell": {"a": 17.53, "b": 3.935, "c": 8.085, "beta": 105.25}, "sites": [["Sc", "4i", 0.1602, 0, 0.111], ["Sc", "4i", 0.1771, 0, 0.5607], ["Sc", "4i", 0.49, 0, 0.766], ["Ge", "2a", 0, 0, 0], ["P", "4i", 0.3326, 0, 0.6643], ["Te", "2c", 0, 0, 0.5], ["Te", "4i", 0.3338, 0, 0.1668]]}}, "values": {"formation_energy_eV_per_atom": -1.449, "energy_above_hull_meV_per_atom": 30, "cohesive_energy_eV_per_atom": 4.92, "band_gap_eV": 0.0, "states_at_fermi_level_per_eV_per_atom": 0.39, "unenhanced_sommerfeld_coefficient_mJ_per_K2_per_mol_of_atoms": 0.92, "density_g_per_cm3": 4.87, "volume_Å3_per_atom": 22.39, "magnetic_order": "none", "formation_energy_with_spin_orbit_eV_per_atom": -1.444, "band_gap_with_spin_orbit_eV": 0.0, "states_at_fermi_level_with_spin_orbit_per_eV_per_atom": 0.39, "dimensions_of_bonding": 3, "is_polar": false, "nearest_neighbours_Å": {"Sc–P": 2.64, "Sc–Ge": 2.7, "Sc–Te": 2.95}, "neighbours": {"Sc1": "2 P at 2.66 Å, 1 Ge at 2.70 Å, 3 Te (1 at 2.95 and 2 at 3.01 Å) and 3 Sc (1 at 3.57 and 2 at 3.63 Å)", "Sc2": "3 P (1 at 2.64 and 2 at 2.66 Å), 3 Te (2 at 2.99 and 1 at 3.00 Å) and 3 Sc at 3.57 Å [ScP₃Te₃ octahedron, angles 82 to 96°]", "Sc3": "1 P at 2.67 Å, 2 Ge at 2.70 Å, 3 Te (2 at 2.96 and 1 at 2.99 Å) and 3 Sc (2 at 3.63 and 1 at 3.68 Å)", "Ge": "6 Sc at 2.70 Å [octahedron, angles 84 to 96°]", "P": "6 Sc (1 at 2.64, 4 at 2.66 and 1 at 2.67 Å)", "Te1 and Te2": "6 Sc at 2.95 to 3.01 Å"}, "shortest_distances_of_other_pairs_Å": {"Ge–Ge": 3.94}, "lowest_mixture_of_other_formulas": [{"formula": "Sc2PTe", "space_group": "P6_3/mmc", "share_of_atoms": 0.667, "formation_energy_eV_per_atom": -1.615, "structure_is_by_analogy": true}, {"formula": "Sc2GeTe", "space_group": "P6_3/mmc", "share_of_atoms": 0.333, "formation_energy_eV_per_atom": -1.204, "structure_is_by_analogy": true}], "energy_above_that_mixture_meV_per_atom": 30}, "notes_on_the_results": {"notes": ["Through its 2 P and 3 Te, Sc1 shares edges with 8 Sc, and corners with 9 Sc (Sc–P/Te–Sc 84 to 179°). Through its 3 P and 3 Te, Sc2 shares edges with 12 Sc, and corners with 6 Sc (Sc–P/Te–Sc 179 to 180°). Through its 1 P and 3 Te, Sc3 shares edges with 5 Sc, and corners with 10 Sc (Sc–P/Te–Sc 84 to 180°). That count leaves out Ge.", "No lower state came from starting with parallel spins."]}, "run_times": {"relaxation_and_ground_state": ["The learned potential PET-MAD, first guess at the structure, which DFT may not use (12 atoms): 14 s on 4 vCPUs (AMD EPYC).", "r²SCAN single point, 2 runs (12 atoms): 13 s (135 k-points, light settings) and 21 s (36 k-points, spin-polarised) on 4 vCPUs (AMD EPYC).", "r²SCAN single point, 3 runs (12 atoms): from 10 s (135 k-points, spin-polarised, light settings) to 14 s (405 k-points) on 16 vCPUs (AMD EPYC), summing to 34 s.", "r²SCAN relaxation, 2 runs (12 atoms, 4 steps): 15 s (160 k-points) and 25 s (405 k-points) on 16 vCPUs (AMD EPYC).", "r²SCAN single point with band energies (12 atoms, 200 k-points, bands at 239 k-points): 25 s on 16 vCPUs (AMD EPYC).", "r²SCAN single point with density of states (12 atoms, 80 k-points, 640-point k-mesh for the density of states): 15 s on 16 vCPUs (AMD EPYC).", "r²SCAN+SOC single point with density of states (12 atoms, 80 k-points, 640-point k-mesh for the density of states): 52 s on 16 vCPUs (AMD EPYC).", "Together these used 47 vCPU-minutes."]}}